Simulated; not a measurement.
{"formula": "Ba2TiIrO6", "space_group": "Fm-3m", "property": "plasma frequency and Fermi velocity", "method": {"name": "r²SCAN", "program": "The DFT code and BoltzTraP2 26.3.1", "known_error": "In our tests on 28 metals, its plasma frequencies missed the measured ones by 13% in the median and were mostly too high, most of all in the magnets Fe and FeSn, at 1.7 and 2.6 times the measured."}, "notes": ["BoltzTraP2 interpolated the bands from 145 irreducible k-points. The sums over the Fermi surface are at 300 K, without spin–orbit coupling. The plasma frequency is Drude's, unscreened. All electrons are taken to have one mean free path λ, which isn't calculated. Correlations that make electrons heavier are left out.", "These are the figures of the magnetic order that is given, and can change much with that order.", "The remaining notes are on the crystal's structure and ground state.", "Without a U, r²SCAN can turn an insulating oxide or halide with moments into a metal.", "The magnetic orders were compared without spin–orbit coupling, which is strong on Ir, and can change which is lowest.", "r²SCAN can give a metal moments that are too large, or that the real one lacks, and can choose the wrong order."], "caution": "The crystal's structure or ground state is in some doubt; see the notes after the results.", "structure": {"cell": {"a": 8.003}, "sites": [["Ba", "8c", 0.25, 0.25, 0.25], ["Ti", "4a", 0, 0, 0], ["Ir", "4b", 0.5, 0.5, 0.5], ["O", "24e", 0.2475, 0, 0]], "relaxed_in": "r²SCAN", "starting_structure": "a calculated one from the Alexandria database"}, "values": {"plasma_frequency_eV": 2.18, "rms_fermi_velocity_1e5_m_per_s": 2.78, "resistivity_times_mean_free_path_1e-16_ohm_m2": 30.1, "spin_polarisation_of_current_percent": -100}, "ground_state": {"method": "r²SCAN", "program": "dft", "energy_above_hull_meV_per_atom": 10, "magnetic_order": "ferromagnetic"}, "notes_on_the_results": {"notes": ["The mean plasma frequency is 0.03 eV for the majority spin and 2.18 eV for the minority spin, which add in squares. In these sums the two spins have 0.00 and 0.30 states per eV and atom. With one relaxation time, the current's spin polarisation is 100%, in favour of the minority spin.", "The remaining notes are on the crystal's structure and ground state.", "The Ir ions lie on a symmetry axis and, by a rough count from the net moment, may have their d level partly filled. Uniform strains that split it led to no clearly lower state, but no run started from a Jahn–Teller distortion that alternates from ion to ion. So r²SCAN could have missed a gap that needs such a distortion, or an order of the orbitals or charges.", "Spin–orbit coupling takes the ground state's largest spin moment from 0.44 to 0.13 μB."]}, "run_times": {"this_property": ["r²SCAN single point with band energies, 5 runs (10 atoms, 1,024 k-points, spin-polarised): from 8 s (bands at 72 k-points) to 19 s (bands at 320 k-points) on 16 vCPUs (AMD EPYC), summing to 65 s.", "BoltzTraP2, band interpolation and Boltzmann transport, 3 runs (10 atoms, 5 bands): from 4 s (72 irreducible k-points) to 5 s (29 irreducible k-points) on 4 vCPUs (AMD EPYC), summing to 13 s.", "Together these used 18 vCPU-minutes."]}}